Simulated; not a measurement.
{"formula": "SrGe(BO3)2", "space_group": "R-3", "property": "relaxed structure and formation energy", "method": {"name": "r²SCAN", "program": "dft", "known_error": "On oxides and halides in our tests, it missed measured formation enthalpies by 0.07 eV per atom and volumes by 1% on average. Its competing phases and elements may have used any of our builds. Put on one zero, their energies agreed within 0.13 meV per atom in nine of ten, but about one magnetic run in fifty ended in another state."}, "notes": ["A learned potential took the relaxation's first steps, and DFT finished it. No distortion of lower symmetry was looked for, except any that an order of spins or orbitals brings, so the crystal may be unstable against one.", "The hull is built from a list of measured and predicted phases of these elements, in the same method. Most of those were relaxed by a learned potential and then loosely by DFT, which in a few left the potential's cell as it was.", "Our list of phases has no other structure of this formula, so none was compared.", "The gap in r²SCAN is typically 20 to 30% too narrow, by our tests."], "structure": {"cell": {"a": 4.78, "c": 16.407}, "sites": [["Sr", "3a", 0, 0, 0], ["Ge", "3b", 0, 0, 0.5], ["B", "6c", 0, 0, 0.2292], ["O", "18f", 0.02, 0.4158, 0.9008]], "relaxed_in": "r²SCAN", "before_relaxation": {"source": "a calculated one, made by putting other elements into a structure from the Materials Project or the Crystallography Open Database and relaxing it with the learned potential PET-OMat", "space_group": "R-3", "cell": {"a": 4.829, "c": 16.676}, "sites": [["Sr", "3a", 0, 0, 0], ["Ge", "3b", 0, 0, 0.5], ["B", "6c", 0, 0, 0.2288], ["O", "18f", 0.0214, 0.4152, 0.9009]]}}, "values": {"formation_energy_eV_per_atom": -2.591, "energy_above_hull_meV_per_atom": 14, "cohesive_energy_eV_per_atom": 6.1, "band_gap_eV": 5.32, "gap_is_direct": false, "least_direct_gap_eV": 5.67, "density_g_per_cm3": 4.26, "volume_Å3_per_atom": 10.82, "magnetic_order": "none", "dimensions_of_bonding": 3, "is_polar": false, "nearest_neighbours_Å": {"B–O": 1.38, "Ge–O": 1.89, "Sr–O": 2.53}, "neighbours": {"Sr": "6 O at 2.53 Å [SrO₆ octahedron, angles 83 to 97°; 6 more O at 3.27 Å]", "Ge": "6 O at 1.89 Å [GeO₆ octahedron]", "B": "3 O at 1.38 Å", "O": "1 B at 1.38 Å, 1 Ge at 1.89 Å (B–O–Ge 128°) and 1 Sr at 2.53 Å"}, "shortest_distances_of_other_pairs_Å": {"Sr–Ge": 3.89}, "lowest_mixture_of_other_formulas": [{"formula": "Sr3Ge2B6O16", "space_group": "P-1", "share_of_atoms": 0.9, "formation_energy_eV_per_atom": -2.692, "structure_is_from": "the Materials Project"}, {"formula": "GeO2", "space_group": "P4_2/mnm", "share_of_atoms": 0.1, "formation_energy_eV_per_atom": -1.818, "structure_is_from": "the Materials Project"}], "energy_above_that_mixture_meV_per_atom": 14}, "notes_on_the_results": {"notes": ["Through its 6 O, Sr shares corners with 6 Ge and 6 B. Through its 6 O, Ge shares corners with 6 Sr and 6 B. Through its 3 O, B shares corners with 3 Sr and 3 Ge.", "The formation energy is relative to fcc Sr (ferromagnetic in r²SCAN, unlike the real metal; the moments lower that metal by about 8 meV per Sr atom), diamond Ge, α-rhombohedral B and O₂ molecules.", "No moments survive from a start with parallel spins.", "The band gap is indirect, from the zone-boundary point k = (0.5, 0, 0.5) to the zone-boundary point k = (0, 0, 1.5). The least direct gap lies at Γ. Here k is in the reciprocal axes of the conventional cell."]}, "run_times": {"relaxation_and_ground_state": ["The learned potential PET-MAD, first guess at the structure, which DFT may not use (10 atoms): 19 s on 4 vCPUs (AMD EPYC).", "r²SCAN single point, 2 runs (10 atoms): 8 s (98 k-points, spin-polarised) and 11 s (432 k-points) on 4 vCPUs (Intel Xeon).", "r²SCAN relaxation (10 atoms, 98 k-points, 5 steps): 5 s on 4 vCPUs (AMD EPYC 9R45).", "r²SCAN single point with band energies, 2 runs (10 atoms, 98 k-points): 4 s (bands at 61 k-points) and 7 s (bands at 139 k-points) on 4 vCPUs.", "Together these used 3.6 vCPU-minutes."]}}